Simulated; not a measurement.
{"subject": "Segregation of Co in place of Al to the coincidence interface of Al-terminated θ-CuAl2(001) with two sheets of graphene", "series": ["Guests in place of Al at the coincidence interface of Al-terminated θ-CuAl2(001) with two sheets of graphene, in which the guest changes", "Co in place of Al at the interfaces of CuAl2 (θ phase), in which the other material or the faces that meet changes"], "method": "Plane-wave PAW r²SCAN+rVV10, at a cutoff of 510 eV, with no spin–orbit coupling, zero-point energy or entropy. The periodic cell has 170 sites and one guest for every 1.08 nm² of the interface, 8.5 Å from its images. Its size is fixed, and its second interface, whose atoms are held, is 13.3 Å away across the CuAl2. The learned potential PET-OMAT proposed forms at the interface from 92 starts. r²SCAN+rVV10 relaxed 11 of those forms, mostly the likeliest to be lowest. The perfect crystal, in a cell of 96 sites, was searched likewise. Throughout, the perfect crystal included, the guest replaces one Al atom. It may prefer another sort of site, which isn't compared here. A guest beside a vacancy wasn't tried, and a large one may lie lower there. Nor was it tried on the sites of the C or inside that, where it may lie lower. Relaxations ran to 0.015 eV/Å, looser than the program's default, on 5 k-points with a Gaussian smearing of 0.25 eV. Each energy is a single point on 27 k-points, at a smearing of 0.15 eV, with a search for lower electronic states, extrapolated to no smearing. In those the program solves a few k-points and interpolates to the rest, which isn't its default, and the search's trials take a coarser mesh. The other cells' meshes are about as dense. The other methods are such single points on r²SCAN+rVV10's lowest structures, scaled to their own volume of CuAl2: rev-vdW-DF2 (390 eV, lengths × 1.0121) and RPBE+D4 (390 eV, lengths × 0.9952). Neighbours are an element's atoms up to 1.25 times as far as its nearest. A Bader charge is left out where the program warned that the basins are ill-defined. A segregation energy is a form's energy less that of the guest's lowest form in the perfect crystal, so a negative one means that the interface binds it. Whether the guest would dissolve or precipitate isn't tested.", "known_errors": "In our tests on 6 cases at interfaces, twice the area moved the lowest segregation energy by 0.04 eV on average (8% of the mean size, and at most 0.11 eV), and the change in the work of separation by 0.07 eV on average (8% of the mean size, and at most 0.18 eV). Harder searches on other potentials found a form over 0.05 eV lower, in the bulk or at the interface, in none of 20 random cases, and on the faces in 4 of 20. None of those tests had a compound wire or SiO2. ", "lab_check": "Too few measurements could be compared to pass or fail our segregation energies at interfaces. Against the only one, a loosely measured enthalpy at Al's interface with Al₂O₃, r²SCAN bound the guest too weakly, by 57% of the measured size.", "clean_interface": {"method": "r²SCAN+rVV10", "surface_cells_of_wire_and_partner": [3, 20], "angle_between_their_shortest_lattice_vectors_deg": 15.0, "wire_strain_percent": 0, "partner_principal_strains_percent": [3.5, -0.4], "wire_thickness_A": 13.3, "partner_thickness_A": 6.5, "wire_atoms_in_a_full_layer": 18, "wire_atoms_added_at_the_interface": 0, "wires_outer_layers": [{"atoms": 12, "spacing_from_the_partners_first_layer_A": 3.49}, {"atoms": 6, "spacing_from_the_partners_first_layer_A": 4.45}], "pairs_across_the_interface": {"Al-C": {"shortest_A": 3.5}, "Cu-C": {"shortest_A": 4.48}}, "work_of_separation_J_m2": 0.35, "work_of_parting_one_layer_within_the_wire_J_m2": 2.4, "found_by": "learned potentials' searches over translations and the number of the wire's formula units, with the lowest forms relaxed in r²SCAN+rVV10. The orientation and termination were chosen, and the interface was kept sharp."}, "doubts": ["Some of these results are doubtful; see the notes after them."], "in_the_perfect_crystal": [{"form": "in place of Al", "r²SCAN+rVV10": {"site_without_the_guest": {"neighbours": "4 Cu at a mean 2.55 Å and 11 Al at a mean 3.04 Å", "Voronoi_volume_A3": 15.5}, "guest_to_neighbours_A": {"Al": [2.46, 2.78, 2.79, 2.92, 2.93, 2.93, 2.95], "Cu": [2.61, 2.62, 2.64, 2.64]}, "guest_Voronoi_volume_A3": 14.8, "largest_move_of_the_host_A": 0.16, "guest_Bader_charge_e": -0.5, "guest_Hirshfeld_moment_muB": 1.54}, "rev-vdW-DF2": {"guest_Hirshfeld_moment_muB": 0.76}, "RPBE+D4": {"guest_Hirshfeld_moment_muB": 0.62}}], "at_the_interface": [{"form": "in place of Al, 4.0 Å from the plane", "such_places_per_nm2": 1.86, "r²SCAN+rVV10": {"site_without_the_guest": {"neighbours": "4 Cu at a mean 2.57 Å and 11 Al at a mean 3.00 Å", "Voronoi_volume_A3": 15.1}, "guest_to_neighbours_A": {"Al": [2.43, 2.63, 2.67, 2.81, 2.82, 2.86, 2.87], "Cu": [2.54, 2.59, 2.69, 2.79]}, "guest_Voronoi_volume_A3": 14.1, "largest_move_of_the_host_A": 0.36, "guest_Hirshfeld_moment_muB": 1.4, "segregation_energy_eV": -0.17}, "rev-vdW-DF2": {"guest_Hirshfeld_moment_muB": 0.29}, "RPBE+D4": {"guest_Hirshfeld_moment_muB": 0.0}}, {"form": "in place of Al, 2.2 Å from the plane", "such_places_per_nm2": 0.93, "r²SCAN+rVV10": {"site_without_the_guest": {"neighbours": "2 Cu at a mean 2.46 Å and 8 Al at a mean 3.00 Å", "Voronoi_volume_A3": 20.2}, "guest_off_that_site_A": 0.71, "guest_to_neighbours_A": {"Al": [2.35, 2.44, 2.44, 2.62, 2.64, 2.65], "Cu": [2.56, 2.57]}, "guest_Voronoi_volume_A3": 17.2, "largest_move_of_the_host_A": 0.48, "guest_Bader_charge_e": -1.84, "guest_Hirshfeld_moment_muB": 1.19, "segregation_energy_eV": -0.17}}, {"form": "in place of Al, 4.0 Å from the plane", "such_places_per_nm2": 0.93, "r²SCAN+rVV10": {"site_without_the_guest": {"neighbours": "4 Cu at a mean 2.57 Å and 11 Al at a mean 3.00 Å", "Voronoi_volume_A3": 15.1}, "guest_off_that_site_A": 0.32, "guest_to_neighbours_A": {"Al": [2.43, 2.63, 2.7, 2.72, 2.75, 2.9, 2.93, 3.03], "Cu": [2.55, 2.61, 2.72, 2.81]}, "guest_Voronoi_volume_A3": 14.2, "largest_move_of_the_host_A": 0.35, "guest_Hirshfeld_moment_muB": 1.32, "segregation_energy_eV": -0.15}}, {"form": "in place of Al, 4.0 Å from the plane", "such_places_per_nm2": 1.86, "r²SCAN+rVV10": {"site_without_the_guest": {"neighbours": "4 Cu at a mean 2.57 Å and 11 Al at a mean 3.00 Å", "Voronoi_volume_A3": 15.1}, "guest_to_neighbours_A": {"Al": [2.43, 2.64, 2.67, 2.78, 2.84, 2.85, 2.88, 3.03], "Cu": [2.54, 2.6, 2.69, 2.8]}, "guest_Voronoi_volume_A3": 14.1, "largest_move_of_the_host_A": 0.38, "guest_Hirshfeld_moment_muB": 1.39, "segregation_energy_eV": -0.15}}, {"form": "in place of Al, 4.0 Å from the plane (the tightest site)", "such_places_per_nm2": 1.86, "r²SCAN+rVV10": {"site_without_the_guest": {"neighbours": "4 Cu at a mean 2.57 Å and 11 Al at a mean 3.00 Å", "Voronoi_volume_A3": 15.1}, "guest_to_neighbours_A": {"Al": [2.43, 2.62, 2.66, 2.81, 2.83, 2.87, 2.89], "Cu": [2.54, 2.59, 2.69, 2.81]}, "guest_Voronoi_volume_A3": 14.1, "largest_move_of_the_host_A": 0.39, "guest_Hirshfeld_moment_muB": 1.4, "segregation_energy_eV": -0.15}}, {"form": "in place of Al, 2.2 Å from the plane", "such_places_per_nm2": 0.93, "r²SCAN+rVV10": {"site_without_the_guest": {"neighbours": "2 Cu at a mean 2.46 Å and 8 Al at a mean 3.00 Å", "Voronoi_volume_A3": 20.3}, "guest_off_that_site_A": 0.73, "guest_to_neighbours_A": {"Al": [2.35, 2.44, 2.44, 2.62, 2.65, 2.65], "Cu": [2.56, 2.57]}, "guest_Voronoi_volume_A3": 17.2, "largest_move_of_the_host_A": 0.47, "guest_Bader_charge_e": -1.83, "guest_Hirshfeld_moment_muB": 1.2, "segregation_energy_eV": -0.14}}, {"form": "in place of Al, 2.2 Å from the plane (the roomiest site)", "such_places_per_nm2": 1.86, "r²SCAN+rVV10": {"site_without_the_guest": {"neighbours": "2 Cu at a mean 2.46 Å and 8 Al at a mean 3.01 Å", "Voronoi_volume_A3": 20.4}, "guest_off_that_site_A": 0.72, "guest_to_neighbours_A": {"Al": [2.35, 2.43, 2.45, 2.61, 2.63, 2.68], "Cu": [2.55, 2.57]}, "guest_Voronoi_volume_A3": 17.2, "largest_move_of_the_host_A": 0.57, "guest_Bader_charge_e": -1.83, "guest_Hirshfeld_moment_muB": 1.2, "segregation_energy_eV": -0.09}}], "lowest_form": {"segregation_energy_eV": {"r²SCAN+rVV10": -0.17, "rev-vdW-DF2": -0.25, "RPBE+D4": -0.14}, "agreement": "The methods agree on the sign. In r²SCAN+rVV10, rev-vdW-DF2 and RPBE+D4 the interface binds the guest. They span 0.11 eV, or 44% of the largest."}, "cohesion": {"method": "The cell is parted between its two materials by 13 Å of vacuum, with a dipole correction, and relaxed. The change in the work of separation is the guest's energy on the faces less that in its lowest form at the interface (Rice and Wang's measure), so a positive one strengthens it and a negative one embrittles it. This is ideal brittle parting, with no plasticity, and it matters only as far as the guest gathers there. r²SCAN+rVV10 relaxed 3 of the potential's forms on the faces. The two materials stay joined at the cell's second interface.", "lab_check": "This sort missed its lab check, of the sign of a guest's effect on adhesion. With the guest in the lowest form that counted on either face, r²SCAN (in some cases r²SCAN+rVV10) had the right sign in 12 of 13 cases where it lowers a measured adhesion, and in 6 of 11 where it raises one (3 of 11 before we found values on oxides' faces unsound, and stopped counting them). With the guest kept on the wire's face those were 9 of 13 and 9 of 11. Most of the measurements are loose, and a bare face can be far more reactive than a real one.", "doubts": ["Some of these results are doubtful; see the notes after them."], "with_the_guest_on_the_face_of_the_wire": {"form": "in place of Al, 2.4 Å beneath the outermost plane of the face of CuAl2", "r²SCAN+rVV10": {"site_without_the_guest": {"neighbours": "4 Cu at a mean 2.57 Å and 11 Al at a mean 3.00 Å", "Voronoi_volume_A3": 15.1}, "guest_to_neighbours_A": {"Al": [2.42, 2.64, 2.67, 2.77, 2.82, 2.86, 2.88, 3.02], "Cu": [2.53, 2.61, 2.68, 2.81]}, "guest_Voronoi_volume_A3": 14.1, "largest_move_of_the_host_A": 0.38, "guest_Hirshfeld_moment_muB": 1.37, "change_in_work_function_eV": 0.12, "segregation_energy_eV": -0.22}, "rev-vdW-DF2": {"guest_Hirshfeld_moment_muB": 0.29}, "RPBE+D4": {"guest_Hirshfeld_moment_muB": 0.0}, "change_in_work_of_separation_eV_per_guest": {"r²SCAN+rVV10": -0.06, "rev-vdW-DF2": -0.08, "RPBE+D4": -0.12}, "at_this_coverage": {"r²SCAN+rVV10": {"J_m2": -0.01, "percent_of_the_clean_work": -2.6}}, "agreement": "The methods agree on the sign. In r²SCAN+rVV10, rev-vdW-DF2 and RPBE+D4 it lowers the work of this parting, which may not be the easiest. They span 0.06 eV, or 50% of the largest."}, "with_the_guest_on_the_face_of_the_other_material": "No form there counted, so there's no value, though that parting may be the easier one.", "notes_on_the_results": {"doubts": ["In RPBE+D4, on the faces, the program questioned a state or an energy (dispersion_reference_change)."]}}, "structure": {"about": "The lowest form at the interface, relaxed in r²SCAN+rVV10, in Å, from the guest outwards. The interface is normal to z.", "cell": [[5.99, 5.99, 0.0], [-11.981, 5.99, 0.0], [-0.42, -0.42, 19.72]], "atoms": "Co 0.00 0.00 0.00; Al 1.67 -1.76 0.07; Cu 0.84 2.16 -1.05; Cu -2.20 -0.90 -1.04; Al -1.09 0.99 2.18; Al -1.16 1.10 -2.14; Cu 0.86 2.15 1.37; Cu -2.24 -0.95 1.37; Al 1.72 0.10 -2.22; Al 1.67 0.05 2.27; Al -0.13 -1.75 2.26; Al -0.18 -1.81 -2.23; Al 2.83 1.14 0.09; Al -1.25 -2.93 0.09; Al -1.22 3.02 0.12; Al -3.11 1.13 0.12; Cu 3.80 -0.89 -1.06; Cu 0.80 -3.89 -1.06; Cu 3.78 -0.88 1.37; Cu 0.79 2.14 -3.44; Cu 0.78 -3.86 1.36; Cu -2.21 -0.86 -3.43; Al -0.17 0.10 -4.61; Al 2.74 -2.84 2.40; Al -4.26 -1.80 0.12; Al 2.83 -2.91 -2.24; Al -0.17 4.16 -2.23; Al -2.95 2.86 2.34; Al 2.83 3.10 -2.25; Al 2.96 2.94 2.34; Al -4.23 0.09 -2.23; Al -0.10 4.18 2.39; Al -4.25 0.04 2.40; Al -3.14 3.04 -2.21; Cu 3.78 -0.87 -3.43; Cu 0.79 -3.85 -3.44; Al 1.72 -1.79 -4.61; Al 4.75 1.15 -2.25; Al 4.80 1.09 2.42; Al 2.84 1.19 -4.60; Al 4.74 -2.93 0.14; Al -1.26 -2.90 -4.62; Al 2.84 -4.83 0.12; Cu -2.20 5.09 -0.99; Al -1.27 3.07 -4.59; Cu -5.18 2.11 -0.99; Al -3.17 1.18 -4.60; Cu -2.21 5.10 1.48; Cu -5.19 2.13 1.49; Al 5.85 0.05 0.09; Al -4.23 4.14 0.20; C 0.75 0.94 5.90; C 1.16 -0.45 5.91; C -0.64 1.34 5.89; C 0.15 -1.46 5.90; C -1.24 -1.05 5.90; C -1.64 0.34 5.89; Al -6.17 0.09 0.20; Cu 0.79 2.14 -5.83; Cu -2.21 -0.85 -5.83; C 1.75 1.94 5.90; C 2.55 -0.86 5.90; Al 5.83 -1.85 -2.23; Cu -2.22 5.11 -3.40; Al -4.26 -1.80 -4.62; Al 5.83 -1.76 2.39; Cu -5.21 2.11 -3.40; C 0.56 -2.85 5.90; C -1.05 2.73 5.89; C -2.24 -2.06 5.90; C -3.04 0.74 5.89; C 3.15 1.54 5.91; C 3.55 0.15 5.90; C 1.35 3.33 5.89; C 2.95 -2.25 5.89; C -0.04 3.74 5.89; Cu 3.78 -0.85 -5.82; C 1.95 -3.26 5.89; Cu 0.79 -3.84 -5.82; C -0.45 -3.85 5.90; C -1.84 -3.45 5.91; C -2.44 3.14 5.89; C -3.64 -1.65 5.89; C -4.04 -0.26 5.89; C -3.44 2.14 5.89; Al -1.25 1.21 -6.94; Al 1.76 0.12 -6.95; Al -0.14 -1.78 -6.94; Al 4.72 -2.92 -4.60; Al 2.83 -4.82 -4.60; Al 5.84 0.08 -4.62; Al -4.27 4.15 -4.59; Al -7.23 1.14 -2.19; C 4.94 -0.26 5.90; Al -6.18 0.07 -4.60; C 4.35 -2.66 5.90; Al -7.38 1.30 2.38; C 2.35 -4.65 5.90; C -2.84 4.53 5.90; C -5.44 0.14 5.90; Al 2.85 -2.88 -6.94; C -4.83 2.54 5.90; Al 7.68 0.09 2.39; Cu -2.24 5.10 -5.81; Al 7.75 0.08 -2.24; Cu -5.24 2.11 -5.81; Al -0.20 4.17 -6.94; Al 2.84 3.11 -6.94; C 5.35 -1.65 5.89; Al -4.27 0.06 -6.94; Al -3.22 3.04 -6.93; C 5.95 0.74 5.90; C -5.84 1.54 5.90; Al 4.75 1.20 -6.94; Cu 0.81 2.18 -8.20; Cu -2.18 -0.81 -8.20; C 4.75 -4.05 5.90; C 3.75 -5.05 5.90; C -6.44 -0.86 5.90; Cu 3.82 -0.82 -8.20; Cu 0.83 -3.82 -8.20; C 6.74 -2.06 5.90; C -0.29 -0.13 9.22; Al 5.81 -1.84 -6.94; C 0.11 -1.53 9.21; C 0.72 0.87 9.27; C -1.68 0.28 9.23; C 7.34 0.34 5.90; C 2.11 0.47 9.23; C 1.50 -1.93 9.22; C 0.31 2.27 9.29; C -2.09 1.67 9.21; C -0.89 -2.52 9.22; C 2.51 -0.92 9.27; C -1.09 2.67 9.23; C -2.68 -0.73 9.28; C -2.28 -2.13 9.26; C 7.75 -1.05 5.90; C -7.83 -0.45 5.90; C 3.11 1.47 9.21; C 1.32 3.27 9.23; Cu -2.30 5.04 -8.18; Cu -5.30 2.05 -8.18; C 1.92 -3.32 9.23; C -3.48 2.07 9.21; C -0.49 -3.92 9.26; C -4.08 -0.33 9.23; Al -7.30 1.13 -6.93; C 3.91 -1.33 9.29; C -1.48 4.06 9.25; C -3.29 -3.13 9.22; C 0.91 -4.32 9.28; C 4.50 1.07 9.22; C -4.47 1.07 9.24; Al 7.69 0.08 -6.94; C 4.91 -0.32 9.23; C 3.31 -3.72 9.21; C 4.31 -2.73 9.23; C -3.89 3.46 9.23; C -5.08 -1.33 9.21; C -2.88 4.47 9.29; C -5.88 1.47 9.29; C 3.71 -5.12 9.21; C 6.30 -0.73 9.21; C 5.70 -3.12 9.25; C -6.47 -0.93 9.22; C 2.70 -6.11 9.24; C -6.88 0.46 9.23; C 6.70 -2.12 9.22; C 7.30 0.27 9.23"}, "notes_on_the_results": {"doubts": ["In RPBE+D4, at the interface, the program questioned a state or an energy (dispersion_reference_change)."]}, "run_times": ["r²SCAN+rVV10 stresses of the perfect crystal, for its lattice, in the DFT code (6 atoms): 122 s on 16 vCPUs (AMD EPYC).", "relaxations with the learned potential PET-OMAT, which propose the guest's sites, 3 runs (96 to 170 atoms): 169 to 551 s each on 16 vCPUs (AMD EPYC).", "r²SCAN+rVV10 relaxation, 17 runs (96 to 170 atoms): 73 to 3,991 s each on 8 vCPUs (AMD EPYC, AMD EPYC 9755, Intel Xeon, Intel Xeon 6975P-C, Intel Xeon Platinum 8488C).", "r²SCAN+rVV10 single point, with a search for lower electronic states, in the DFT code (96 atoms): 580 s on 8 vCPUs (Intel Xeon).", "r²SCAN+rVV10 single point, with a search for lower electronic states, in the DFT code, 10 runs (96 to 170 atoms): 30 to 86 s each on one H100.", "rev-vdW-DF2 stresses of the perfect crystal, for its lattice, in the DFT code (6 atoms): 88 s on 16 vCPUs (AMD EPYC).", "rev-vdW-DF2 single point, with a search for lower electronic states, in the DFT code, 5 runs (96 to 170 atoms): 20 to 39 s each on one H100.", "rev-vdW-DF2 single point, with a search for lower electronic states, in the DFT code (96 atoms): 172 s on 8 vCPUs (AMD EPYC).", "RPBE+D4 stresses of the perfect crystal, for its lattice, in the DFT code (6 atoms): 64 s on 16 vCPUs (AMD EPYC).", "RPBE+D4 single point, with a search for lower electronic states, in the DFT code, 5 runs (96 to 170 atoms): 25 to 58 s each on one H100.", "RPBE+D4 single point, with a search for lower electronic states, in the DFT code (96 atoms): 149 s on 8 vCPUs (AMD EPYC).", "r²SCAN+rVV10 relaxation, in which at least one calculation stopped for want of memory, 11 runs: 223 to 1,155 s each on 8 vCPUs (AMD EPYC, AMD EPYC 9755, Intel Xeon).", "r²SCAN+rVV10 relaxation, 7 runs (170 atoms): 742 to 1,247 s each on 16 vCPUs (AMD EPYC, Intel Xeon, Intel Xeon 6975P-C, Intel Xeon Platinum 8488C).", "r²SCAN+rVV10 single point, with a search for lower electronic states, in the DFT code, 2 runs (170 atoms): 316 to 729 s each on 16 vCPUs (AMD EPYC).", "r²SCAN+rVV10 relaxation, 7 runs (170 atoms): 22 to 44 s each on one H100."]}